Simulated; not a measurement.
{"reaction": "TaH(OEt)4 → Ta(OEt)3 + EtOH", "what": "Reductive elimination of H–OEt from tetraethoxohydridotantalum, in the gas", "ligands": {"OEt": "ethoxo"}, "about": "Each species is calculated as one uncharged molecule in vacuum, in its lowest form found, whatever its form in a real solid, liquid or vapour. Molecules are chosen to fill series, and some have never been made.", "series": ["Reductive elimination of H–X from TaHX4, in the gas"], "method": {"program": "The DFT code, in Gaussian basis sets, with all electrons and scalar relativity (X2C).", "structures": "Shapes, conformers and spins were searched with the learned potential OrbMol-v2. The lowest few of each spin were then relaxed in PBE0-D3(BJ), which also gave the harmonic vibrations. That used x2c-TZVPPall on C and H, and the energies' basis on other atoms.", "energies": "Single points on those structures, each with a search for lower electronic states, in x2c-TZVPPall (quadruple zeta from K on) with added diffuse functions, and with no counterpoise correction. Open shells are unrestricted, and so is a singlet where that lowers it. Each species has the spin that is lowest in ωB97M-V, which is the main method. ωB97M(2) is a double hybrid. Its second-order term can fail badly for a partly filled d shell, above all in the first row.", "CCSD(T)": "On restricted Hartree–Fock orbitals, in x2c-TZVPPall, plus MP2's change on going to x2c-QZVPPall with added diffuse functions. Hf to Hg instead have cc-pwCVTZ-PP and cc-pwCVQZ-PP, with core potentials. The valence is correlated, with any shells just under it, and the rest is frozen. It isn't extrapolated to a complete basis.", "thermal_terms": "An ideal gas at 1 bar, of rigid rotors with PBE0-D3(BJ)'s unscaled harmonic vibrations. The entropy of modes under about 100 cm⁻¹ is damped by Grimme's formula. Only one conformer counts, so entropies and free energies of floppy molecules are rough. All the methods share these terms, and the spin–orbit shift.", "charges_and_bond_orders": "Intrinsic charges and spin populations come from the DFT code's own form of intrinsic atomic orbitals, and bond orders are Wiberg–Mayer indices in similar orbitals.", "spin_orbit_coupling": "Its shift is that of self-consistent two-component PBE0, in a triple-zeta basis with spin–orbit core potentials on heavy atoms. A light degenerate radical has its first-order lowering instead, and a free F, Cl or Br atom has its hydride's shift plus that lowering (an atom's from the DFT code's built-in PBE atom)."}, "check_against_measurements": "This reaction counts as unchecked, as the check had too few cases like it. On 16 measured enthalpies of reductive elimination (of H2, CH4, SiH4 or a halogen, mostly from groups 13 and 14), ωB97M-V is off by a mean of 11 kJ/mol (3.7%), and passes the marks that were set beforehand.", "check_of_the_search": "Of 139 random reactions that were searched again, with 2.5 times the effort and other random starts, 0 of 263 species and 2 of 32 saddles came out over 4 kJ/mol lower. The largest fall in a barrier was 41 kJ/mol (13%). The reaction enthalpies moved by a mean of 0.1 kJ/mol (0.04%). That leaves out 1 whose repeat hadn't ended.", "products_less_reactants": {"enthalpy_at_298_K_kJ_per_mol": {"ωB97M-V": 242.7, "PBE0-D3(BJ)": 252.3, "r²SCAN-D4": 274.9, "ωB97M(2)": 248.1, "CCSD(T)": 245.3}, "agreement": "The 5 values agree on its sign. They span 32 kJ/mol, or 13% of ωB97M-V's.", "its_parts_kJ_per_mol": {"ωB97M-V electronic energy": 237.1, "spin–orbit shift": -1.4, "PBE0-D3(BJ) zero-point energy": 4.4, "heating to 298 K": 2.6}, "PBE0-D3(BJ)_entropy_at_298_K_J_per_mol_K": 205, "ωB97M-V_Gibbs_energy_at_1_bar_kJ_per_mol": {"298 K": 182, "500 K": 139, "700 K": 98}, "D3(BJ)_dispersion's_part_of_PBE0's_value_kJ_per_mol": 20.1}, "barrier": {"path": "One step, in the reactant's spin, in which a hydrogen moves from the centre to the ligand, which leaves. No other mechanism was searched, and one may be faster.", "search": "It's the lowest found in 48 tries with the learned potential OrbMol-v2, refined in PBE0-D3(BJ). Only the potential's own saddle, which lies close by, was followed downhill to both sides.", "check_against_measurements": "This reaction counts as unchecked, as the check had too few cases like it. A check on 9 measured activation energies (of β-hydride elimination from alkyls of B, Al and Ga, and of the decay of SiH4, Si2H6 and GeH4) missed its marks, as only 5 gave a saddle in PBE0. With ωB97M-V added for such saddles, 9 of the same cases give one, and ωB97M-V is off by a mean of 10 kJ/mol (6.3%), and most on Si2H6, whose saddle lies under its products. Its changes between like molecules are 83% off, and too few are clear for a verdict.", "notes": ["In enthalpy the saddle lies below the separate products, so parting those takes more than this barrier."], "from_the_separate_reactants_to_the_saddle_without_tunnelling": {"enthalpy_at_298_K_kJ_per_mol": {"ωB97M-V": 233.3, "PBE0-D3(BJ)": 230.5, "r²SCAN-D4": 232.1, "ωB97M(2)": 231.0, "CCSD(T)": 226.8}, "agreement": "The 5 values agree on its sign. They span 7 kJ/mol, or 3% of ωB97M-V's.", "its_parts_kJ_per_mol": {"ωB97M-V electronic energy": 237.6, "spin–orbit shift": -0.3, "PBE0-D3(BJ) zero-point energy": -3.7, "heating to 298 K": -0.2}, "PBE0-D3(BJ)_entropy_at_298_K_J_per_mol_K": 4, "ωB97M-V_Gibbs_energy_at_1_bar_kJ_per_mol": {"298 K": 232, "500 K": 231, "700 K": 231}, "D3(BJ)_dispersion's_part_of_PBE0's_value_kJ_per_mol": 0.4}, "saddle_in_PBE0-D3(BJ)": {"imaginary_wavenumber_cm⁻¹": 1179, "breaking": [{"bond": "Ta–H", "length_Å": 1.903, "order": 0.51}, {"bond": "Ta–O", "length_Å": 2.141, "order": 0.57}], "forming": [{"bond": "O–H", "length_Å": 1.203, "order": 0.41}], "moving_hydrogen's_intrinsic_charge_e": 0.19, "centre's_intrinsic_charge_e": 1.11, "atoms_Å": "Ta 0.000 0.000 0.000; H -1.218 0.293 1.433; C -0.405 2.251 -2.962; C 0.646 2.463 -1.896; O 0.711 1.390 -1.006; H -0.190 1.351 -3.541; H -1.392 2.140 -2.509; H -0.429 3.103 -3.645; H 0.435 3.373 -1.325; H 1.635 2.585 -2.351; C 2.496 -0.189 3.342; C 1.993 -1.061 2.214; O 1.395 -0.283 1.222; H 3.225 0.535 2.974; H 2.973 -0.802 4.111; H 1.669 0.358 3.798; H 2.822 -1.623 1.769; H 1.263 -1.786 2.592; C -2.432 -2.916 1.140; C -2.499 -1.436 1.423; O -1.186 -0.905 1.536; H -1.928 -3.104 0.190; H -1.884 -3.436 1.927; H -3.439 -3.337 1.087; H -3.020 -1.251 2.367; H -3.041 -0.915 0.627; C -1.040 -2.303 -2.907; C -1.957 -1.317 -2.217; O -1.306 -0.637 -1.194; H -0.674 -3.049 -2.200; H -1.571 -2.818 -3.710; H -0.177 -1.789 -3.335; H -2.333 -0.583 -2.940; H -2.829 -1.838 -1.805"}}, "rates": {"method": "Transition-state theory for this one path, with no tunnelling or recrossing. It's capped where the step or its reverse would outrun the collisions of hard spheres 5 Å across. It's the forward rate alone, in the high-pressure limit, so a small molecule at a reactor's pressure can be far slower, and a surface far faster. The rates aren't checked against measurements, and an error of 10 kJ/mol changes one 8-fold at 300 °C. The methods share their entropies, whose error can be tenfold too, and isn't in the spread.", "200 °C": {"log10_of_the_rate_per_s": {"ωB97M-V": -12.6, "PBE0-D3(BJ)": -12.2, "r²SCAN-D4": -12.4, "ωB97M(2)": -12.3, "CCSD(T)": -11.8}, "spread_across_methods_in_powers_of_ten": 0.7, "in_ωB97M-V": {"set_by": "the saddle", "ΔH_kJ_per_mol": 232, "log10_of_the_prefactor_of_exp(−ΔH/RT)_per_s": 13.1}}, "300 °C": {"log10_of_the_rate_per_s": {"ωB97M-V": -8.0, "PBE0-D3(BJ)": -7.7, "r²SCAN-D4": -7.9, "ωB97M(2)": -7.8, "CCSD(T)": -7.4}, "spread_across_methods_in_powers_of_ten": 0.6, "in_ωB97M-V": {"set_by": "the saddle", "ΔH_kJ_per_mol": 232, "log10_of_the_prefactor_of_exp(−ΔH/RT)_per_s": 13.1}}, "400 °C": {"log10_of_the_rate_per_s": {"ωB97M-V": -4.8, "PBE0-D3(BJ)": -4.6, "r²SCAN-D4": -4.7, "ωB97M(2)": -4.6, "CCSD(T)": -4.3}, "spread_across_methods_in_powers_of_ten": 0.5, "in_ωB97M-V": {"set_by": "the saddle", "ΔH_kJ_per_mol": 231, "log10_of_the_prefactor_of_exp(−ΔH/RT)_per_s": 13.2}}}, "species": [{"species": "TaH(OEt)4", "name": "tetraethoxohydridotantalum", "formula": "C8H21O4Ta", "spin": "singlet", "starts_relaxed": {"by the learned potential": 56, "by DFT, until clearly higher": 2}, "in_PBE0-D3(BJ)": {"bonds_to_the_centre": [{"ligand": "H", "count": 1, "distances_Å": {"Ta–H": 1.783}, "bond_order": 0.79, "relaxed_force_constant_N_per_m": 180, "ligand's_intrinsic_charge_e": -0.3}, {"ligand": "OEt", "count": 4, "distances_Å": {"Ta–O": 1.89}, "bond_order": 0.98, "relaxed_force_constant_N_per_m": 393, "ligand's_intrinsic_charge_e": -0.32}], "angles_degrees": {"H–Ta–O": [81, 119], "O–Ta–O": [94, 95, 121, 161]}, "centre's_charge_e": {"intrinsic": 1.64, "Bader": 2.82}, "dipole_moment_D": 0.85, "highest_filled_level_eV": -7.2, "orbital_gap_eV": 7.01, "zero_point_energy_kJ_per_mol": 758.9, "entropy_at_298_K_J_per_mol_K": 605, "strongest_harmonic_infrared_bands_[cm⁻¹,km/mol]": [[1141, 354], [1158, 249], [1174, 386], [1181, 542], [1790, 304]], "atoms_Å": "Ta 0.000 0.000 0.000; H -0.912 1.454 0.483; C 2.608 3.125 -0.061; C 1.420 2.685 -0.887; O 1.145 1.330 -0.700; H 2.409 2.981 1.003; H 3.497 2.550 -0.327; H 2.819 4.183 -0.230; H 1.618 2.853 -1.952; H 0.533 3.269 -0.619; C 3.292 -1.661 0.212; C 2.700 -0.719 1.236; O 1.294 -0.716 1.181; H 2.917 -2.676 0.360; H 4.381 -1.680 0.295; H 3.034 -1.341 -0.800; H 2.988 -1.024 2.246; H 3.072 0.298 1.073; C -3.832 -1.169 0.707; C -2.672 -0.688 1.549; O -1.462 -0.824 0.869; H -3.910 -0.582 -0.210; H -3.704 -2.218 0.436; H -4.770 -1.069 1.258; H -2.614 -1.266 2.478; H -2.811 0.364 1.822; C -0.239 -3.199 -1.826; C -1.029 -1.944 -2.121; O -0.349 -0.793 -1.682; H -0.104 -3.325 -0.750; H -0.764 -4.078 -2.208; H 0.745 -3.154 -2.296; H -1.191 -1.839 -3.198; H -2.010 -1.993 -1.636"}}, {"species": "Ta(OEt)3", "name": "triethoxotantalum", "formula": "C6H15O3Ta", "spin": "singlet", "spins_tried": ["singlet", "triplet"], "starts_relaxed": {"by the learned potential": 102, "by DFT, until clearly higher": 6}, "in_PBE0-D3(BJ)": {"bonds_to_the_centre": [{"ligand": "OEt", "count": 3, "distances_Å": {"Ta–O": 1.838}, "bond_order": 1.11, "relaxed_force_constant_N_per_m": 491, "ligand's_intrinsic_charge_e": -0.29}], "angles_degrees": {"O–Ta–O": [120]}, "centre's_charge_e": {"intrinsic": 0.88, "Bader": 1.87}, "dipole_moment_D": 0.61, "highest_filled_level_eV": -4.01, "orbital_gap_eV": 3.85, "zero_point_energy_kJ_per_mol": 552.9, "entropy_at_298_K_J_per_mol_K": 539, "strongest_harmonic_infrared_bands_[cm⁻¹,km/mol]": [[553, 70], [1207, 1550], [1412, 64], [3038, 179], [3133, 150]], "atoms_Å": "Ta 0.000 0.000 0.000; C -0.126 2.576 -2.954; C -0.374 2.837 -1.487; O -0.241 1.668 -0.733; H -0.235 3.499 -3.526; H 0.882 2.190 -3.109; H -0.840 1.844 -3.338; H 0.336 3.575 -1.100; H -1.383 3.231 -1.329; C 0.963 -1.861 -3.378; C 0.831 -2.416 -1.979; O 0.471 -1.418 -1.071; H 1.729 -1.085 -3.410; H 0.018 -1.429 -3.709; H 1.244 -2.654 -4.074; H 1.776 -2.857 -1.647; H 0.068 -3.200 -1.945; C -0.852 1.084 3.702; C -0.446 -0.277 3.189; O -0.230 -0.258 1.808; H -0.072 1.820 3.496; H -1.775 1.415 3.223; H -1.016 1.047 4.781; H -1.223 -1.018 3.402; H 0.476 -0.614 3.673"}}, {"species": "EtOH", "name": "ethanol", "formula": "C2H6O", "smiles": "CCO", "spin": "singlet"}], "run_times": ["search over shapes, conformers and spins, with the learned potential OrbMol-v2, 3 runs (9 to 34 atoms): 52 to 602 s each on 4 vCPUs (AMD EPYC).", "PBE0-D3(BJ) relaxations and vibrations, in the DFT code, 2 runs (25 to 34 atoms): 561 to 873 s each on 16 vCPUs (AMD EPYC).", "single points in four functionals, with PBE0's charges and bond orders, in the DFT code, 3 runs (25 to 34 atoms): 173 to 431 s each on 16 vCPUs (AMD EPYC).", "PBE0-D3(BJ) relaxations and vibrations, in the DFT code (9 atoms): 13 s on 4 vCPUs (AMD EPYC).", "single points in four functionals, with PBE0's charges and bond orders, in the DFT code (9 atoms): 28 s on 4 vCPUs (AMD EPYC).", "PBE0 single points without and with spin–orbit coupling, in the DFT code, 2 runs (34 atoms): 20 to 29 s each on 16 vCPUs (AMD EPYC).", "CCSD(T) in a triple-zeta basis, and MP2 in a quadruple-zeta one, in the DFT code, 3 runs (25 to 34 atoms): 41 to 97 s each on one H200.", "PBE0 single points without and with spin–orbit coupling, in the DFT code (25 atoms): 34 s on 8 vCPUs (AMD EPYC).", "PBE0 single points without and with spin–orbit coupling, in the DFT code (9 atoms): 4 s on 4 vCPUs (AMD EPYC).", "CCSD(T) in a triple-zeta basis, and MP2 in a quadruple-zeta one, in the DFT code (9 atoms): 7 s on 8 vCPUs (AMD EPYC).", "search for the saddle point, with the learned potential OrbMol-v2 (34 atoms): 1,092 s on 4 vCPUs (AMD EPYC).", "PBE0-D3(BJ) saddle search and vibrations, in the DFT code (34 atoms): 279 s on 16 vCPUs (AMD EPYC)."]}